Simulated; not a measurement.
{"formula": "Cu3Rh3Se8", "space_group": "R-3m", "property": "relaxed structure and formation energy", "method": {"name": "r²SCAN", "program": "dft", "known_error": "On compounds other than oxides and halides in our tests, it missed measured formation enthalpies by 0.06 eV per atom and volumes by 1.6% on average. Its competing phases and elements may have used any of our builds. Put on one zero, their energies agreed within 0.13 meV per atom in nine of ten, but about one magnetic run in fifty ended in another state."}, "notes": ["A learned potential took the relaxation's first steps, and DFT finished it. No distortion of lower symmetry was looked for, except any that an order of spins or orbitals brings, so the crystal may be unstable against one.", "The hull is built from a list of measured and predicted phases of these elements, in the same method. Most of those were relaxed by a learned potential and then loosely by DFT, which in a few left the potential's cell as it was.", "In our tests the cohesive energies of 22 transition metals missed by 0.4 eV per atom on average, and a compound carries its elements' errors in proportion.", "The states at the Fermi level are averaged over about 0.1 eV.", "A label such as Cu1 counts that element's sites, in the structure's order.", "The formation energy is relative to fcc Cu, fcc Rh and trigonal Se.", "Our list of phases has no other structure of this formula, so none was compared."], "structure": {"cell": {"a": 7.283, "c": 17.838}, "sites": [["Cu", "3a", 0, 0, 0], ["Cu", "6c", 0, 0, 0.3766], ["Rh", "9d", 0.5, 0, 0.5], ["Se", "6c", 0, 0, 0.241], ["Se", "18h", 0.155, 0.845, 0.0868]], "relaxed_in": "r²SCAN", "before_relaxation": {"source": "a calculated one from the Alexandria database", "space_group": "R-3m", "cell": {"a": 7.358, "c": 17.989}, "sites": [["Cu", "3a", 0, 0, 0], ["Cu", "6c", 0, 0, 0.3768], ["Rh", "9d", 0.5, 0, 0.5], ["Se", "6c", 0, 0, 0.2405], ["Se", "18h", 0.1542, 0.8458, 0.087]]}}, "values": {"formation_energy_eV_per_atom": -0.382, "energy_above_hull_meV_per_atom": 29, "cohesive_energy_eV_per_atom": 3.83, "band_gap_eV": 0.0, "states_at_fermi_level_per_eV_per_atom": 0.8, "unenhanced_sommerfeld_coefficient_mJ_per_K2_per_mol_of_atoms": 1.88, "density_g_per_cm3": 6.88, "volume_Å3_per_atom": 19.51, "magnetic_order": "none", "dimensions_of_bonding": 3, "is_polar": false, "nearest_neighbours_Å": {"Cu–Se": 2.38, "Rh–Se": 2.48}, "neighbours": {"Cu1": "6 Se at 2.49 Å [CuSe₆ octahedron, angles 86 to 94°]", "Cu2": "4 Se (3 at 2.38 and 1 at 2.42 Å) [CuSe₄ tetrahedron]", "Rh": "6 Se (4 at 2.48 and 2 at 2.49 Å) [RhSe₆ octahedron, angles 86 to 94°]", "Se1": "1 Cu at 2.42 Å and 3 Rh at 2.49 Å", "Se2": "2 Cu at 2.38 and 2.49 Å and 2 Rh at 2.48 Å"}, "shortest_distances_of_other_pairs_Å": {"Cu–Rh": 3.64, "Rh–Rh": 3.64}, "lowest_mixture_of_other_formulas": [{"formula": "CuRh2Se4", "space_group": "Fd-3m", "share_of_atoms": 0.643, "formation_energy_eV_per_atom": -0.483, "structure_is_from": "the Materials Project"}, {"formula": "CuSe", "space_group": "P-3m1", "share_of_atoms": 0.245, "formation_energy_eV_per_atom": -0.203, "structure_is_from": "our own calculations"}, {"formula": "Rh3Se8", "space_group": "R-3", "share_of_atoms": 0.112, "formation_energy_eV_per_atom": -0.457, "structure_is_from": "the Materials Project"}], "energy_above_that_mixture_meV_per_atom": 29}, "notes_on_the_results": {"notes": ["Through its 6 Se, Cu1 shares edges with 6 Rh, and corners with 6 Cu (Cu–Se–Cu 123°). Through its 4 Se, Cu2 shares corners with 3 Cu (Cu–Se–Cu 123°) and 9 Rh. Through its 6 Se, Rh shares edges with 2 Cu and 4 Rh, and corners with 6 Cu.", "No lower state came from starting with parallel or opposed spins."]}, "run_times": {"relaxation_and_ground_state": ["The learned potential PET-MAD, first guess at the structure, which DFT may not use (14 atoms): 12 s on 4 vCPUs (AMD EPYC).", "r²SCAN single point, 9 runs (14 atoms): from 15 s (128 k-points, light settings) to 52 s (5×5×5 k-mesh, spin-polarised, light settings) on 4 vCPUs (Intel Xeon), summing to 4.7 min.", "r²SCAN single point, 3 runs (28 atoms, 64 k-points, spin-polarised, light settings): 24 to 32 s each on 16 vCPUs (Intel Xeon), summing to 85 s.", "r²SCAN relaxation (14 atoms, 5×5×5 k-mesh, 5 steps): 11 s on 16 vCPUs (Intel Xeon).", "r²SCAN single point with band energies (14 atoms, 6×6×6 k-mesh, bands at 101 k-points): 16 s on 16 vCPUs (Intel Xeon).", "Together these used 49 vCPU-minutes."]}}